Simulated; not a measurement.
{"series": "Hf0.5Zr0.5O2 with n Si on cation sites, in a cell of 32 formula units, as a (001) film at -2% strain", "what_changes": "the number n", "about": "These values are gathered from the members' own records, and the series may have further members that aren't given here. A pair of members is compared in the methods that have both. The methods disagree on it if two put it in opposite orders, each by more than any stated margin, and it's otherwise too close to tell if one is within that margin. Signs are counted likewise. A percentage is null where the mean size is within the margin. Agreement between methods doesn't show that they're right.", "quantities": [{"quantity": "the monoclinic (P2₁/c) phase's energy over that of the polar phase in the film's named orientation, in meV per formula unit", "methods_and_checks": ["DFT, from structures that the learned potential PET-MAD proposed. Each semilocal functional has its own relaxations, and any other method is a single point on those of r²SCAN+rVV10. A film is a bulk cell, strained from its own composition's stress-free polar phase. This phase takes its lowest orientation on that plane in r²SCAN+rVV10, while the polar one that it's set against isn't turned. The other methods mostly keep that orientation, which needn't be their lowest. The nearest checks against measurements follow, for r²SCAN+rVV10. The tetragonal phase's energy over the monoclinic's at 0 K, against the heats of that change in hot HfO2 and ZrO2: 28% too high on 2 values (mark 30%); the change is 98% off. This missed our marks. Whether the dopants with which one lab found a high remanent polarisation (Y, La, Sr, Ba, Nd, Sm and Er) favour polar over monoclinic HfO2, at 6.25%, more than those with a low one (Al, Ga, In, Mg, Co and Ni): 42 of 42 pairs go the right way. This met our marks. The order within either group wasn't tested. Which way HfO2's phases move with more Y, Sr, Ba, Mg or Ce, against experiment: 5 of 6 go the right way. This met our marks. The wrong one is Mg's."], "members": [{"member": "n = 0 (Hf16Zr16O64)", "r²SCAN+rVV10": -31.1, "r²SCAN": -46.6, "PBEsol": -46.8, "LDA": -34.3, "HSE06": -52.9}, {"member": "n = 2 (Hf15Zr15Si2O64)", "note": "Its own record lists a doubt. The cell that is listed as the monoclinic phase is strongly distorted, and lies 33% of the way to the tetragonal phase.", "r²SCAN": -45.6, "PBEsol": -37.4, "LDA": -26.6, "HSE06": -61.6}]}, {"quantity": "the tetragonal (P4₂/nmc) phase's energy over that of the polar phase in the film's named orientation, in meV per formula unit", "methods_and_checks": ["DFT, from structures that the learned potential PET-MAD proposed. Each semilocal functional has its own relaxations, and any other method is a single point on those of r²SCAN+rVV10. A film is a bulk cell, strained from its own composition's stress-free polar phase. This phase takes its lowest orientation on that plane in r²SCAN+rVV10, while the polar one that it's set against isn't turned. The other methods mostly keep that orientation, which needn't be their lowest. The nearest checks against measurements follow, for r²SCAN+rVV10. The tetragonal phase's energy over the monoclinic's at 0 K, against the heats of that change in hot HfO2 and ZrO2: 28% too high on 2 values (mark 30%); the change is 98% off. This missed our marks. Whether the dopants with which one lab found a high remanent polarisation (Y, La, Sr, Ba, Nd, Sm and Er) favour polar over monoclinic HfO2, at 6.25%, more than those with a low one (Al, Ga, In, Mg, Co and Ni): 42 of 42 pairs go the right way. This met our marks. The order within either group wasn't tested. Which way HfO2's phases move with more Y, Sr, Ba, Mg or Ce, against experiment: 5 of 6 go the right way. This met our marks. The wrong one is Mg's."], "members": [{"member": "n = 0 (Hf16Zr16O64)", "r²SCAN+rVV10": 46.1, "r²SCAN": 49.9, "PBEsol": 42.4, "LDA": 29.5, "HSE06": 43.1}, {"member": "n = 2 (Hf15Zr15Si2O64)", "note": "Its own record lists a doubt. The cell that is listed as tetragonal is so only on average. It has distorted with the cell's own period, and only 40% of the Hf and Zr that could have eight bonds keep them. An undistorted tetragonal phase would lie higher.", "r²SCAN+rVV10": -46.5, "r²SCAN": -40.9, "PBEsol": -34.6, "LDA": -40.9, "HSE06": -49.4}], "agreement": {"margin": 2.0, "all methods": {"on_each_member's_sign": {"agree": 2, "disagree": 0}, "on_each_pair's_order": {"agree": 1, "disagree": 0}}, "r²SCAN against r²SCAN+rVV10": {"on_each_member's_sign": {"agree": 2, "disagree": 0}, "on_each_pair's_order": {"agree": 1, "disagree": 0}, "mean_difference": 4.7, "mean_absolute_difference_as_percent_of_the_mean_size": 10.2, "mean_absolute_difference_in_changes_between_members_as_percent_of_their_mean_size": 1.9}, "PBEsol against r²SCAN+rVV10": {"on_each_member's_sign": {"agree": 2, "disagree": 0}, "on_each_pair's_order": {"agree": 1, "disagree": 0}, "mean_difference": 4.1, "mean_absolute_difference_as_percent_of_the_mean_size": 16.8, "mean_absolute_difference_in_changes_between_members_as_percent_of_their_mean_size": 16.8}, "LDA against r²SCAN+rVV10": {"on_each_member's_sign": {"agree": 2, "disagree": 0}, "on_each_pair's_order": {"agree": 1, "disagree": 0}, "mean_difference": -5.5, "mean_absolute_difference_as_percent_of_the_mean_size": 24.0, "mean_absolute_difference_in_changes_between_members_as_percent_of_their_mean_size": 24.0}, "HSE06 against r²SCAN+rVV10": {"on_each_member's_sign": {"agree": 2, "disagree": 0}, "on_each_pair's_order": {"agree": 1, "disagree": 0}, "mean_difference": -2.95, "mean_absolute_difference_as_percent_of_the_mean_size": 6.4, "mean_absolute_difference_in_changes_between_members_as_percent_of_their_mean_size": 0.1}}}, {"quantity": "the best-oriented polar phase's energy over that of the polar phase in the film's named orientation, in meV per formula unit", "methods_and_checks": ["DFT, from structures that the learned potential PET-MAD proposed. Each semilocal functional has its own relaxations, and any other method is a single point on those of r²SCAN+rVV10. A film is a bulk cell, strained from its own composition's stress-free polar phase. This phase takes its lowest orientation on that plane in r²SCAN+rVV10, while the polar one that it's set against isn't turned. The other methods mostly keep that orientation, which needn't be their lowest. The nearest checks against measurements follow, for r²SCAN+rVV10. The tetragonal phase's energy over the monoclinic's at 0 K, against the heats of that change in hot HfO2 and ZrO2: 28% too high on 2 values (mark 30%); the change is 98% off. This missed our marks. Whether the dopants with which one lab found a high remanent polarisation (Y, La, Sr, Ba, Nd, Sm and Er) favour polar over monoclinic HfO2, at 6.25%, more than those with a low one (Al, Ga, In, Mg, Co and Ni): 42 of 42 pairs go the right way. This met our marks. The order within either group wasn't tested. Which way HfO2's phases move with more Y, Sr, Ba, Mg or Ce, against experiment: 5 of 6 go the right way. This met our marks. The wrong one is Mg's."], "members": [{"member": "n = 0 (Hf16Zr16O64)", "r²SCAN+rVV10": -23.7, "r²SCAN": -22.2, "PBEsol": -22.6, "LDA": -24.2, "HSE06": -27.1}, {"member": "n = 2 (Hf15Zr15Si2O64)", "r²SCAN+rVV10": -8.9, "r²SCAN": -5.2, "PBEsol": -0.8, "LDA": -0.9, "HSE06": -4.8}], "agreement": {"margin": 2.0, "all methods": {"on_each_member's_sign": {"agree": 1, "disagree": 0, "too_close_to_tell": 1}, "on_each_pair's_order": {"agree": 1, "disagree": 0}}, "r²SCAN against r²SCAN+rVV10": {"on_each_member's_sign": {"agree": 2, "disagree": 0}, "on_each_pair's_order": {"agree": 1, "disagree": 0}, "mean_difference": 2.6, "mean_absolute_difference_as_percent_of_the_mean_size": 16.0, "mean_absolute_difference_in_changes_between_members_as_percent_of_their_mean_size": 14.9}, "PBEsol against r²SCAN+rVV10": {"on_each_member's_sign": {"agree": 1, "disagree": 0, "too_close_to_tell": 1}, "on_each_pair's_order": {"agree": 1, "disagree": 0}, "mean_difference": 4.6, "mean_absolute_difference_as_percent_of_the_mean_size": 28.2, "mean_absolute_difference_in_changes_between_members_as_percent_of_their_mean_size": 47.3}, "LDA against r²SCAN+rVV10": {"on_each_member's_sign": {"agree": 1, "disagree": 0, "too_close_to_tell": 1}, "on_each_pair's_order": {"agree": 1, "disagree": 0}, "mean_difference": 3.75, "mean_absolute_difference_as_percent_of_the_mean_size": 26.1, "mean_absolute_difference_in_changes_between_members_as_percent_of_their_mean_size": 57.4}, "HSE06 against r²SCAN+rVV10": {"on_each_member's_sign": {"agree": 2, "disagree": 0}, "on_each_pair's_order": {"agree": 1, "disagree": 0}, "mean_difference": 0.35, "mean_absolute_difference_as_percent_of_the_mean_size": 23.0, "mean_absolute_difference_in_changes_between_members_as_percent_of_their_mean_size": 50.7}}}, {"quantity": "the polar phase's gap, in eV", "methods_and_checks": ["DFT, from structures that the learned potential PET-MAD proposed. Each semilocal functional has its own relaxations, and any other method is a single point on those of r²SCAN+rVV10. A film is a bulk cell, strained from its own composition's stress-free polar phase. The gap counts a defect's level. The nearest checks against measurements follow. The HSE06 gap, against a film of Hf0.5Zr0.5O2: 6% too high on 1 value (mark 10%). This met our marks."], "members": [{"member": "n = 0 (Hf16Zr16O64)", "r²SCAN+rVV10": 4.58, "r²SCAN": 4.58, "PBEsol": 4.02, "LDA": 4.03, "HSE06": 5.72}, {"member": "n = 2 (Hf15Zr15Si2O64)", "r²SCAN+rVV10": 4.39, "r²SCAN": 4.42, "PBEsol": 3.95, "LDA": 3.93, "HSE06": 5.54}], "agreement": {"margin": 0.03, "all methods": {"on_each_member's_sign": {"agree": 2, "disagree": 0}, "on_each_pair's_order": {"agree": 1, "disagree": 0}}, "r²SCAN against r²SCAN+rVV10": {"on_each_member's_sign": {"agree": 2, "disagree": 0}, "on_each_pair's_order": {"agree": 1, "disagree": 0}, "mean_difference": 0.015, "mean_absolute_difference_as_percent_of_the_mean_size": 0.3, "mean_absolute_difference_in_changes_between_members_as_percent_of_their_mean_size": 15.8}, "PBEsol against r²SCAN+rVV10": {"on_each_member's_sign": {"agree": 2, "disagree": 0}, "on_each_pair's_order": {"agree": 1, "disagree": 0}, "mean_difference": -0.5, "mean_absolute_difference_as_percent_of_the_mean_size": 11.1, "mean_absolute_difference_in_changes_between_members_as_percent_of_their_mean_size": 63.2}, "LDA against r²SCAN+rVV10": {"on_each_member's_sign": {"agree": 2, "disagree": 0}, "on_each_pair's_order": {"agree": 1, "disagree": 0}, "mean_difference": -0.505, "mean_absolute_difference_as_percent_of_the_mean_size": 11.3, "mean_absolute_difference_in_changes_between_members_as_percent_of_their_mean_size": 47.4}, "HSE06 against r²SCAN+rVV10": {"on_each_member's_sign": {"agree": 2, "disagree": 0}, "on_each_pair's_order": {"agree": 1, "disagree": 0}, "mean_difference": 1.15, "mean_absolute_difference_as_percent_of_the_mean_size": 25.5, "mean_absolute_difference_in_changes_between_members_as_percent_of_their_mean_size": 5.3}}}, {"quantity": "the barrier to uniform reversal by the tetragonal structure, in meV per formula unit", "methods_and_checks": ["DFT, from structures that the learned potential PET-MAD proposed. Each semilocal functional has its own relaxations, and any other method is a single point on those of r²SCAN+rVV10. A film is a bulk cell, strained from its own composition's stress-free polar phase. A barrier is its top over the starting state, so it leaves out the larger climb from any lower structure on the way. Barriers have no measured values. The nearest checks against measurements follow, for r²SCAN+rVV10. The steepest slope of a uniform reversal's energy against its polarisation, on the route where it's least, against the coercive fields along c of (111) HfO2 films with Ce, Y or Zr: 7.7 times as large on 5 values (mark 50%). This missed our marks. Films switch by nuclei and moving walls."], "members": [{"member": "n = 0 (Hf16Zr16O64)", "r²SCAN+rVV10": 66.3, "r²SCAN": 65.6, "PBEsol": 61.2, "LDA": 57.0, "HSE06": 60.9}, {"member": "n = 2 (Hf15Zr15Si2O64)", "r²SCAN+rVV10": 37.9, "r²SCAN": 38.9, "PBEsol": 49.2, "LDA": 49.7, "HSE06": 36.8}], "agreement": {"margin": 2.0, "all methods": {"on_each_member's_sign": {"agree": 2, "disagree": 0}, "on_each_pair's_order": {"agree": 1, "disagree": 0}}, "r²SCAN against r²SCAN+rVV10": {"on_each_member's_sign": {"agree": 2, "disagree": 0}, "on_each_pair's_order": {"agree": 1, "disagree": 0}, "mean_difference": 0.15, "mean_absolute_difference_as_percent_of_the_mean_size": 1.6, "mean_absolute_difference_in_changes_between_members_as_percent_of_their_mean_size": 6.0}, "PBEsol against r²SCAN+rVV10": {"on_each_member's_sign": {"agree": 2, "disagree": 0}, "on_each_pair's_order": {"agree": 1, "disagree": 0}, "mean_difference": 3.1, "mean_absolute_difference_as_percent_of_the_mean_size": 15.7, "mean_absolute_difference_in_changes_between_members_as_percent_of_their_mean_size": 57.7}, "LDA against r²SCAN+rVV10": {"on_each_member's_sign": {"agree": 2, "disagree": 0}, "on_each_pair's_order": {"agree": 1, "disagree": 0}, "mean_difference": 1.25, "mean_absolute_difference_as_percent_of_the_mean_size": 20.2, "mean_absolute_difference_in_changes_between_members_as_percent_of_their_mean_size": 74.3}, "HSE06 against r²SCAN+rVV10": {"on_each_member's_sign": {"agree": 2, "disagree": 0}, "on_each_pair's_order": {"agree": 1, "disagree": 0}, "mean_difference": -3.25, "mean_absolute_difference_as_percent_of_the_mean_size": 6.2, "mean_absolute_difference_in_changes_between_members_as_percent_of_their_mean_size": 15.1}}}, {"quantity": "the barrier to uniform reversal across the cation planes, in meV per formula unit", "methods_and_checks": ["DFT, from structures that the learned potential PET-MAD proposed. Each semilocal functional has its own relaxations, and any other method is a single point on those of r²SCAN+rVV10. A film is a bulk cell, strained from its own composition's stress-free polar phase. A barrier is its top over the starting state, so it leaves out the larger climb from any lower structure on the way. Barriers have no measured values. The nearest checks against measurements follow, for r²SCAN+rVV10. The steepest slope of a uniform reversal's energy against its polarisation, on the route where it's least, against the coercive fields along c of (111) HfO2 films with Ce, Y or Zr: 7.7 times as large on 5 values (mark 50%). This missed our marks. Films switch by nuclei and moving walls."], "members": [{"member": "n = 0 (Hf16Zr16O64)", "note": "Its own record lists a doubt. In LDA the band across the cation planes settled on another way than in r²SCAN+rVV10, so its top (129.6 meV per formula unit) isn't counted as this route's barrier.", "r²SCAN+rVV10": 143.3, "r²SCAN": 152.4, "PBEsol": 148.5, "HSE06": 170.1}, {"member": "n = 2 (Hf15Zr15Si2O64)", "r²SCAN+rVV10": 159.1, "r²SCAN": 170.5, "PBEsol": 162.3, "LDA": 137.1, "HSE06": 182.1}], "agreement": {"margin": 2.0, "all methods": {"on_each_member's_sign": {"agree": 2, "disagree": 0}, "on_each_pair's_order": {"agree": 1, "disagree": 0}}, "r²SCAN against r²SCAN+rVV10": {"on_each_member's_sign": {"agree": 2, "disagree": 0}, "on_each_pair's_order": {"agree": 1, "disagree": 0}, "mean_difference": 10.2, "mean_absolute_difference_as_percent_of_the_mean_size": 6.8, "mean_absolute_difference_in_changes_between_members_as_percent_of_their_mean_size": 14.6}, "PBEsol against r²SCAN+rVV10": {"on_each_member's_sign": {"agree": 2, "disagree": 0}, "on_each_pair's_order": {"agree": 1, "disagree": 0}, "mean_difference": 4.2, "mean_absolute_difference_as_percent_of_the_mean_size": 2.8, "mean_absolute_difference_in_changes_between_members_as_percent_of_their_mean_size": 12.7}, "HSE06 against r²SCAN+rVV10": {"on_each_member's_sign": {"agree": 2, "disagree": 0}, "on_each_pair's_order": {"agree": 1, "disagree": 0}, "mean_difference": 24.9, "mean_absolute_difference_as_percent_of_the_mean_size": 16.5, "mean_absolute_difference_in_changes_between_members_as_percent_of_their_mean_size": 24.1}}}, {"quantity": "the barrier on the lowest free path found, in meV per formula unit", "methods_and_checks": ["DFT, from structures that the learned potential PET-MAD proposed. Each semilocal functional has its own relaxations, and any other method is a single point on those of r²SCAN+rVV10. A film is a bulk cell, strained from its own composition's stress-free polar phase. A barrier is its top over the starting state, so it leaves out the larger climb from any lower structure on the way. On a free path the rows of atoms needn't reverse in step, so its barrier depends on the cell's size. The main method is r²SCAN+rVV10. The other methods have only the saddle that is highest in the main one. Barriers have no measured values. The nearest checks against measurements follow, for r²SCAN+rVV10. The steepest slope of a uniform reversal's energy against its polarisation, on the route where it's least, against the coercive fields along c of (111) HfO2 films with Ce, Y or Zr: 7.7 times as large on 5 values (mark 50%). This missed our marks. Films switch by nuclei and moving walls."], "members": [{"member": "n = 0 (Hf16Zr16O64)", "note": "Its own record lists a doubt. In PET-MAD the free path passes through a structure 44 meV per formula unit below both polar states. The barrier that is given counts from the start, and the climb out of that structure is larger.", "r²SCAN+rVV10": 30.4, "r²SCAN": 30.1, "PBEsol": 28.1, "LDA": 31.6, "HSE06": 33.0}, {"member": "n = 2 (Hf15Zr15Si2O64)", "note": "Its own record lists a doubt. In PET-MAD the free path passes through a structure 27 meV per formula unit below both polar states. The barrier that is given counts from the start, and the climb out of that structure is larger.", "r²SCAN+rVV10": 1.6, "r²SCAN": 3.2, "PBEsol": 9.4, "LDA": 10.3, "HSE06": 2.4}], "agreement": {"margin": 2.0, "all methods": {"on_each_member's_sign": {"agree": 1, "disagree": 0, "too_close_to_tell": 1}, "on_each_pair's_order": {"agree": 1, "disagree": 0}}, "r²SCAN against r²SCAN+rVV10": {"on_each_member's_sign": {"agree": 1, "disagree": 0, "too_close_to_tell": 1}, "on_each_pair's_order": {"agree": 1, "disagree": 0}, "mean_difference": 0.65, "mean_absolute_difference_as_percent_of_the_mean_size": 5.9, "mean_absolute_difference_in_changes_between_members_as_percent_of_their_mean_size": 6.6}, "PBEsol against r²SCAN+rVV10": {"on_each_member's_sign": {"agree": 1, "disagree": 0, "too_close_to_tell": 1}, "on_each_pair's_order": {"agree": 1, "disagree": 0}, "mean_difference": 2.75, "mean_absolute_difference_as_percent_of_the_mean_size": 31.6}, "LDA against r²SCAN+rVV10": {"on_each_member's_sign": {"agree": 1, "disagree": 0, "too_close_to_tell": 1}, "on_each_pair's_order": {"agree": 1, "disagree": 0}, "mean_difference": 4.95, "mean_absolute_difference_as_percent_of_the_mean_size": 30.9, "mean_absolute_difference_in_changes_between_members_as_percent_of_their_mean_size": 26.0}, "HSE06 against r²SCAN+rVV10": {"on_each_member's_sign": {"agree": 1, "disagree": 0, "too_close_to_tell": 1}, "on_each_pair's_order": {"agree": 1, "disagree": 0}, "mean_difference": 1.7, "mean_absolute_difference_as_percent_of_the_mean_size": 10.6, "mean_absolute_difference_in_changes_between_members_as_percent_of_their_mean_size": 6.3}}}, {"quantity": "the polarisation that reverses by the tetragonal structure, in μC/cm²", "methods_and_checks": ["DFT, from structures that the learned potential PET-MAD proposed. Each semilocal functional has its own relaxations, and any other method is a single point on those of r²SCAN+rVV10. A film is a bulk cell, strained from its own composition's stress-free polar phase. The nearest checks against measurements follow, for r²SCAN+rVV10. The polarisation by the tetragonal route, against spontaneous ones inferred from Y-doped HfO2 films: 12% off on 3 values (mark 20%). This met our marks. That polarisation, against √3 times the remanent one of (111) HfO2 films with Ce, Y or Zr: 2.1 times as large on 5 values (mark 20%); the changes are 46% off; 2 of 2 go the right way. This missed our marks. A remanent value counts only the part of a film that is polar and switches."], "members": [{"member": "n = 0 (Hf16Zr16O64)", "r²SCAN+rVV10": 60.5, "r²SCAN": 58.9, "PBEsol": 60.7, "LDA": 62.1}, {"member": "n = 2 (Hf15Zr15Si2O64)", "r²SCAN+rVV10": 50.1, "r²SCAN": 48.1, "PBEsol": 51.1, "LDA": 53.1}], "agreement": {"margin": 0.3, "all methods": {"on_each_member's_sign": {"agree": 2, "disagree": 0}, "on_each_pair's_order": {"agree": 1, "disagree": 0}}, "r²SCAN against r²SCAN+rVV10": {"on_each_member's_sign": {"agree": 2, "disagree": 0}, "on_each_pair's_order": {"agree": 1, "disagree": 0}, "mean_difference": -1.8, "mean_absolute_difference_as_percent_of_the_mean_size": 3.3, "mean_absolute_difference_in_changes_between_members_as_percent_of_their_mean_size": 3.8}, "PBEsol against r²SCAN+rVV10": {"on_each_member's_sign": {"agree": 2, "disagree": 0}, "on_each_pair's_order": {"agree": 1, "disagree": 0}, "mean_difference": 0.6, "mean_absolute_difference_as_percent_of_the_mean_size": 1.1, "mean_absolute_difference_in_changes_between_members_as_percent_of_their_mean_size": 7.7}, "LDA against r²SCAN+rVV10": {"on_each_member's_sign": {"agree": 2, "disagree": 0}, "on_each_pair's_order": {"agree": 1, "disagree": 0}, "mean_difference": 2.3, "mean_absolute_difference_as_percent_of_the_mean_size": 4.2, "mean_absolute_difference_in_changes_between_members_as_percent_of_their_mean_size": 13.5}}}, {"quantity": "the polarisation that reverses across the cation planes, in μC/cm²", "methods_and_checks": ["DFT, from structures that the learned potential PET-MAD proposed. Each semilocal functional has its own relaxations, and any other method is a single point on those of r²SCAN+rVV10. A film is a bulk cell, strained from its own composition's stress-free polar phase. The nearest checks against measurements follow, for r²SCAN+rVV10. The polarisation by the tetragonal route, against spontaneous ones inferred from Y-doped HfO2 films: 12% off on 3 values (mark 20%). This met our marks. That polarisation, against √3 times the remanent one of (111) HfO2 films with Ce, Y or Zr: 2.1 times as large on 5 values (mark 20%); the changes are 46% off; 2 of 2 go the right way. This missed our marks. A remanent value counts only the part of a film that is polar and switches."], "members": [{"member": "n = 0 (Hf16Zr16O64)", "r²SCAN+rVV10": 65.6, "r²SCAN": 66.6, "PBEsol": 65.7, "LDA": 66.3}, {"member": "n = 2 (Hf15Zr15Si2O64)", "r²SCAN+rVV10": 79.2, "r²SCAN": 80.7, "PBEsol": 78.3, "LDA": 77.9}], "agreement": {"margin": 0.3, "all methods": {"on_each_member's_sign": {"agree": 2, "disagree": 0}, "on_each_pair's_order": {"agree": 1, "disagree": 0}}, "r²SCAN against r²SCAN+rVV10": {"on_each_member's_sign": {"agree": 2, "disagree": 0}, "on_each_pair's_order": {"agree": 1, "disagree": 0}, "mean_difference": 1.25, "mean_absolute_difference_as_percent_of_the_mean_size": 1.7, "mean_absolute_difference_in_changes_between_members_as_percent_of_their_mean_size": 3.7}, "PBEsol against r²SCAN+rVV10": {"on_each_member's_sign": {"agree": 2, "disagree": 0}, "on_each_pair's_order": {"agree": 1, "disagree": 0}, "mean_difference": -0.4, "mean_absolute_difference_as_percent_of_the_mean_size": 0.7, "mean_absolute_difference_in_changes_between_members_as_percent_of_their_mean_size": 7.4}, "LDA against r²SCAN+rVV10": {"on_each_member's_sign": {"agree": 2, "disagree": 0}, "on_each_pair's_order": {"agree": 1, "disagree": 0}, "mean_difference": -0.3, "mean_absolute_difference_as_percent_of_the_mean_size": 1.4, "mean_absolute_difference_in_changes_between_members_as_percent_of_their_mean_size": 14.7}}}]}